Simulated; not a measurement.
{"formula": "Ca2CrSbO6", "space_group": "P2_1/c", "property": "pair of antisites", "of": {"defect": "Cr and Sb on each other's sites", "charge": 0}, "method": {"name": "r²SCAN+U (U = 1 eV on Cr) supercell, relaxed in a fixed cell", "program": "dft", "known_error": "It wasn't checked against measurement; in our tests larger cells changed it by up to 0.52 eV, and may change it by more where the two atoms aren't neighbours or leave their sites."}, "notes": ["Two nearby atoms of unlike elements, from among Ca, Cr and Sb, were exchanged in a ferromagnetic supercell of 80 atoms that repeats every 10.8 Å, and all atoms were relaxed in the fixed cell.", "Only the neutral defect was calculated, though in a crystal with a gap a charged one may cost less.", "The values leave out spin–orbit coupling.", "The remaining notes are on the crystal's structure and ground state.", "In our tests on oxides, the gap in r²SCAN with a U missed measured ones by 0.5 eV on average, and was about as often too wide as too narrow.", "r²SCAN+U can choose the wrong magnetic order, or give one to a crystal that really has none."], "caution": "Some of these results are doubtful; see the notes after them.", "values": {"energy_to_exchange_two_nearby_atoms_eV": 1.02}, "structure": {"cell": {"a": 5.404, "b": 5.518, "c": 9.386, "beta": 124.93}, "sites": [["Ca", "4e", 0.2376, 0.0485, 0.7493], ["Cr", "2a", 0, 0, 0], ["Sb", "2d", 0.5, 0, 0.5], ["O", "4e", 0.1593, 0.2044, 0.4542], ["O", "4e", 0.2506, 0.7074, 0.4528], ["O", "4e", 0.3403, 0.0266, 0.251]], "relaxed_in": "r²SCAN+U (U = 1 eV on Cr)", "starting_structure": "a calculated one from the Open Quantum Materials Database"}, "ground_state": {"method": "r²SCAN+U", "program": "dft", "energy_above_hull_meV_per_atom": 0, "magnetic_order": "ferromagnetic"}, "notes_on_the_results": {"notes": ["The cheapest pair is Cr–Sb (3.86 Å), whose exchange takes 1.02 eV.", "The mean distance to the atoms that were nearest to each site goes from 2.00 to 1.98 Å with Sb on Cr's site (6 O) and from 1.98 to 2.00 Å with Cr on Sb's site (6 O).", "The exchanged atoms' moments: Cr −2.4 μB, against +2.4 on its own site. Each is counted in a sphere whose size follows the atom's shortest bond, so part of a change can come from that. It changes the crystal's net moment by −6.00 μB. The crystal's gap in r²SCAN+U is 2.27 eV, and the swap leaves no level deep in it, and no free electrons or holes. Its filled levels lie up to about 0.2 eV above the valence band.", "With a U, electrons can settle in several states. Those beside the swap weren't fully searched, and no start moved an electron between atoms, so a lower state may have been missed.", "A learned potential (PET-OMat) gave DFT its first guesses, and found no other low minimum by pushing the atoms around this pair, leaving aside any in which it goes back. Also relaxed: Cr–Sb (3.85 Å), at the same energy. Further pairs were relaxed only with that potential, which puts Ca–Cr (3.14 Å), Ca–Cr (3.58 Å), Ca–Cr (3.39 Å) and 5 more higher, though it can misrank them.", "The remaining notes are on the crystal's structure and ground state.", "The gap depends on the magnetic order: on the k-points of the final runs in r²SCAN+U, an order with opposed spins at +2.5 meV per Cr has a gap about 0.3 eV wider than the given order's."]}, "run_times": {"this_property": ["The learned potential PET-OMat, relaxations of a supercell with an antisite pair (80 atoms, 10 defect positions): 90 s on 16 vCPUs (AMD EPYC).", "r²SCAN+U relaxation in a fixed cell, 5 runs (80 atoms, 6 k-points, spin-polarised): from 45 s (4 steps) to 63 s (5 steps) on 16 vCPUs (AMD EPYC), summing to 4.2 min.", "r²SCAN+U single point, 5 runs (spin-polarised): from 11 s (20 atoms, 64 k-points) to 99 s (80 atoms, 16 k-points) on 16 vCPUs (AMD EPYC), summing to 4.5 min.", "r²SCAN+U single point (20 atoms, 24 k-points, spin-polarised): 20 s on 4 vCPUs (AMD EPYC).", "Together these used 2.7 vCPU-hours.", "Its runs, timed or not, include those on the perfect crystal."]}}